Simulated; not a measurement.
{"material": "amorphous SiO₂/largely crystalline HfO₂ with an oxide layer of 75% Dy and 25% Rb", "family": "dipole layers between amorphous silica and largely crystalline hafnia", "design": {"dopant": "Rb", "codopant": "Dy", "share": 75}, "added_cations_1e14_per_cm2": {"Dy": 5.44, "Rb": 1.81}, "method": "Learned potentials made this structure. NEP89 quenched the two films, and PET-MAD relaxed them, and then, with every mass set to 25 u, melted the middle of the stack at 5000 K, held it at 3200 K for 4.5 ps, cooled it to 1400 K in 9 ps and then to 100 K, and relaxed it. r²SCAN in our DFT code at 500 eV (PAW, Γ point, dipole correction) then relaxed it for up to 12 steps, towards 0.12 eV/Å. Atoms tagged 0 stayed where the potentials put them, and those tagged 2 moved as one body. The undoped stacks' and crystalline oxides' values were calculated beforehand in our DFT code, with the same PAW files. A threshold shift is the vacuum step of a blank, which is the same stack with a layer of HfO₂, less this stack's. The learned potential is poor for open 4f shells, so it melted Y in place of Dy, and only the DFT relaxation tells the two apart. There Dy is trivalent, with its 4f electrons held in the core, so their levels are left out of the gap.", "check_against_measurements": "This method missed its check: for six elements, differences between mean shifts were 0.32 V off, where 0.25 was allowed and predicting no change gives 0.44. That supports a large change's direction, and not its size. The other quantities are unchecked. Measured with Dy alone, in other stacks: about −0.25 V from a 1 nm cap, of which an unknown share reached the interface (Van Elshocht et al., Journal of Vacuum Science and Technology B 27, 209, 2009). No measured shift was compared for Rb.", "limits": "There is no silicon channel, gate metal or fixed charge, and the layer was put at the interface by hand. The potentials have no explicit long-range electrostatics. PET-MAD's energies favour large dipoles more than r²SCAN's do, so it probably exaggerates differences between layers. The slab's free faces can set its gap. The melt's height is fixed by an assumed volume for each oxide, which the added thickness mostly repeats.", "note": "This is one small glass. Its step scatters from glass to glass by 0.6 to 1.2 V, depending on the layer, so only the mean of many is a prediction. A state's shares are as our DFT code divides it among the atoms, and another division would give other shares.", "caution": "Some of these results are doubtful; see the notes after them.", "zero_of_the_shifts": "The blank only adds HfO₂ to HfO₂, which should shift nothing, yet its vacuum step lies 0.26 ± 0.05 V from that of the stack with no layer, for an unknown cause. So the zero of these shifts is unsure by about that much, and those from the blank were mostly more negative than the measured ones.", "threshold_shift_of_all_cells_V": {"mean": -0.789, "standard_error": 0.092, "cells": 127, "mean_from_the_stack_with_no_layer": -0.521}, "r2SCAN": {"vacuum_step_hafnia_less_silica_eV": 0.942, "slab_gap_eV": 3.081, "highest_filled_state_shares": {"O": 0.95, "Si": 0.0, "Hf": 0.05, "Dy": 0.0, "Rb": 0.0}, "lowest_empty_state_shares": {"O": 0.66, "Si": 0.25, "Hf": 0.0, "Dy": 0.06, "Rb": 0.03}, "threshold_shift_V": -1.858, "largest_force_left_eV_per_angstrom": 0.077, "dopants": {"Dy": {"effective_coordination_number": 5.16, "oxygen_bond_angstrom": 2.231, "share_of_its_oxygens_on_Si": 0.46, "share_of_its_oxygens_on_Hf": 0.68}, "Rb": {"effective_coordination_number": 6.19, "oxygen_bond_angstrom": 2.98, "share_of_its_oxygens_on_Si": 0.56, "share_of_its_oxygens_on_Hf": 0.62}}, "Si_O_Si_bridges": 43, "oxygens_on_one_Si": 10, "O_O_bonds": 0}, "structure_from_the_learned_potentials": {"cell_angstrom": [10.5, 10.5, 30.0], "elements": "O O O O O O O O O O Si O O Si O Si O Si Si Si O O Si O Si Si O O O O O O O O O Si Si Si Si O O O O Si Si Si Si O O O O O O Si O Si Si Si O Si Si O O O Si O O O O O O O O O Hf O O Hf O O O O Hf Hf O Hf Hf O O O O O O O Hf Hf Hf O O O Hf O O O O Hf O O O O O Hf Hf O O O O Hf O O O Hf Hf O O Hf Hf O O O Hf O Hf O O Hf Hf O Hf O Hf O O O Dy Rb O Rb O Dy O Dy O O Dy O O O O Dy O Dy", "tags": "111111010110011001101100110001111110100000001100101011010100010101000000212212122222111121121111122112211112221212222211212122112222211111212211111111111111111111", "positions_angstrom": [[4.587, 3.666, 15.1], [5.049, 8.863, 15.338], [10.386, 10.201, 11.226], [0.81, 2.729, 12.057], [0.056, 4.921, 10.993], [0.498, 8.089, 15.569], [4.453, 9.65, 7.093], [1.123, 2.098, 14.698], [8.537, 1.467, 6.644], [8.207, 9.512, 10.049], [4.472, 6.4, 12.24], [7.376, 3.233, 5.331], [0.946, 4.693, 7.333], [4.493, 3.547, 13.546], [5.694, 0.219, 10.989], [6.876, 3.673, 9.255], [5.668, 2.308, 6.856], [5.584, 0.736, 12.607], [0.545, 3.315, 10.576], [7.638, 4.477, 6.372], [7.602, 4.696, 10.334], [6.948, 2.124, 9.756], [7.037, 1.801, 6.116], [3.736, 7.984, 9.152], [1.45, 3.258, 13.533], [9.687, 10.023, 9.758], [4.227, 7.091, 6.745], [0.634, 2.072, 6.924], [2.06, 8.692, 7.226], [3.004, 3.208, 13.052], [4.988, 5.03, 12.902], [3.691, 6.003, 10.828], [2.561, 9.427, 14.665], [9.561, 3.123, 9.873], [10.208, 0.387, 16.368], [10.15, 5.696, 7.357], [10.226, 9.154, 12.445], [1.544, 3.213, 7.662], [5.978, 0.838, 9.503], [6.539, 0.26, 5.739], [0.088, 8.867, 9.059], [5.784, 6.479, 8.722], [7.687, 3.846, 7.87], [4.573, 2.698, 7.982], [4.043, 8.986, 14.137], [4.684, 6.881, 9.85], [0.469, 8.68, 7.477], [9.09, 5.178, 6.232], [5.603, 7.265, 11.238], [5.279, 3.87, 8.897], [4.435, 10.211, 13.108], [10.352, 9.984, 6.701], [1.041, 4.66, 14.171], [1.042, 8.963, 14.366], [9.738, 0.863, 8.831], [10.488, 1.93, 15.868], [5.798, 6.813, 7.114], [9.233, 4.72, 10.029], [4.536, 1.378, 8.938], [9.944, 0.983, 7.231], [3.575, 8.362, 7.563], [7.004, 0.152, 13.134], [6.461, 5.6, 6.285], [0.204, 2.774, 17.25], [6.073, 9.755, 6.956], [5.388, 2.311, 12.85], [9.519, 5.755, 8.85], [6.605, 8.215, 6.804], [3.15, 3.108, 7.321], [6.627, 10.364, 8.372], [1.504, 2.949, 9.25], [10.481, 7.232, 6.959], [4.719, 1.296, 22.851], [0.745, 9.83, 18.642], [1.217, 8.017, 24.241], [1.214, 9.271, 22.658], [9.402, 5.313, 16.156], [6.465, 5.432, 23.141], [5.306, 10.497, 18.71], [1.219, 6.546, 22.853], [6.465, 4.058, 24.611], [8.213, 9.273, 22.658], [9.966, 5.434, 23.141], [4.718, 2.765, 24.243], [4.82, 5.322, 19.206], [1.244, 3.85, 20.602], [8.691, 3.833, 17.126], [2.962, 5.883, 17.168], [8.216, 6.548, 22.851], [0.217, 7.195, 17.787], [2.983, 5.193, 20.977], [1.22, 4.02, 22.661], [6.565, 10.439, 21.071], [6.342, 2.691, 20.315], [2.969, 6.363, 19.144], [1.114, 9.238, 20.562], [4.534, 3.659, 20.384], [2.968, 1.618, 24.669], [2.966, 4.059, 24.619], [10.072, 2.73, 20.502], [8.177, 3.68, 20.542], [9.962, 1.619, 24.668], [2.968, 6.869, 24.669], [6.724, 5.2, 20.988], [8.424, 5.024, 18.946], [9.763, 8.881, 17.35], [1.113, 5.044, 19.01], [6.466, 9.309, 24.616], [8.217, 1.301, 22.842], [4.716, 6.548, 22.849], [2.933, 10.181, 20.952], [9.964, 0.183, 23.142], [6.732, 6.375, 19.26], [6.465, 6.867, 24.668], [9.966, 6.869, 24.667], [4.722, 9.272, 22.656], [4.714, 4.02, 22.66], [2.966, 0.183, 23.141], [6.4, 8.044, 20.306], [9.927, 5.165, 21.095], [1.215, 1.296, 22.858], [4.812, 9.481, 20.398], [4.718, 8.017, 24.241], [8.491, 10.122, 18.66], [2.967, 9.31, 24.61], [8.216, 2.767, 24.237], [6.289, 1.822, 18.241], [8.246, 2.406, 18.709], [8.216, 4.025, 22.655], [6.471, 1.616, 24.666], [8.216, 8.018, 24.242], [9.965, 4.061, 24.612], [6.469, 0.18, 23.14], [1.51, 7.366, 20.107], [10.341, 10.041, 13.865], [10.1, 6.51, 19.573], [8.171, 9.195, 20.461], [6.11, 6.686, 17.397], [1.216, 2.769, 24.245], [9.964, 0.027, 20.977], [2.967, 5.431, 23.146], [9.961, 9.31, 24.613], [9.811, 8.032, 20.87], [4.608, 2.896, 18.328], [6.22, 8.963, 17.152], [2.965, 0.751, 17.183], [3.98, 7.544, 13.265], [8.902, 5.495, 13.524], [6.774, 3.568, 16.953], [4.916, 4.763, 16.938], [8.409, 7.645, 18.822], [0.969, 5.889, 16.166], [9.008, 2.45, 15.385], [8.911, 8.237, 12.477], [10.029, 1.178, 18.982], [6.59, 0.719, 16.54], [8.179, 8.93, 16.108], [3.974, 8.078, 19.209], [2.801, 2.658, 20.348], [8.116, 0.359, 15.118], [1.036, 8.25, 12.863], [7.121, 8.916, 11.651]]}, "structure_after_r2SCAN": {"cell_angstrom": [10.5, 10.5, 30.0], "elements": "O O O O O O O O O O Si O O Si O Si O Si Si Si O O Si O Si Si O O O O O O O O O Si Si Si Si O O O O Si Si Si Si O O O O O O Si O Si Si Si O Si Si O O O Si O O O O O O O O O Hf O O Hf O O O O Hf Hf O Hf Hf O O O O O O O Hf Hf Hf O O O Hf O O O O Hf O O O O O Hf Hf O O O O Hf O O O Hf Hf O O Hf Hf O O O Hf O Hf O O Hf Hf O Hf O Hf O O O Dy Rb O Rb O Dy O Dy O O Dy O O O O Dy O Dy", "tags": "111111010110011001101100110001111110100000001100101011010100010101000000212212122222111121121111122112211112221212222211212122112222211111212211111111111111111111", "positions_angstrom": [[4.827, 3.421, 14.909], [5.308, 8.52, 15.338], [10.472, 10.182, 11.191], [0.947, 2.58, 11.953], [0.079, 4.868, 11.005], [0.862, 7.441, 15.159], [4.453, 9.65, 7.093], [1.564, 1.663, 14.446], [8.537, 1.467, 6.644], [8.237, 9.501, 9.992], [4.598, 6.151, 12.174], [7.376, 3.233, 5.331], [0.946, 4.693, 7.333], [4.742, 3.258, 13.362], [5.815, 0.08, 10.934], [6.876, 3.673, 9.255], [5.668, 2.308, 6.856], [5.859, 0.462, 12.576], [0.56, 3.275, 10.572], [7.638, 4.477, 6.372], [7.622, 4.693, 10.318], [6.942, 2.127, 9.747], [7.037, 1.801, 6.116], [3.736, 7.984, 9.152], [1.797, 2.906, 13.374], [9.708, 10.031, 9.759], [4.227, 7.091, 6.745], [0.634, 2.072, 6.924], [2.06, 8.692, 7.226], [3.311, 2.804, 12.775], [5.17, 4.734, 12.651], [3.721, 5.916, 10.779], [2.81, 9.114, 14.541], [9.57, 3.108, 9.861], [10.77, -0.157, 16.175], [10.15, 5.696, 7.357], [10.501, 8.944, 12.242], [1.544, 3.213, 7.662], [5.978, 0.838, 9.503], [6.539, 0.26, 5.739], [0.088, 8.867, 9.059], [5.784, 6.479, 8.722], [7.687, 3.846, 7.87], [4.573, 2.698, 7.982], [4.319, 8.666, 14.13], [4.676, 6.866, 9.847], [0.469, 8.68, 7.477], [9.09, 5.178, 6.232], [5.657, 7.137, 11.201], [5.279, 3.87, 8.897], [4.785, 9.856, 13.086], [10.352, 9.984, 6.701], [1.533, 4.316, 14.046], [1.36, 8.528, 14.126], [9.738, 0.863, 8.831], [11.024, 1.387, 15.682], [5.798, 6.813, 7.114], [9.252, 4.703, 10.037], [4.536, 1.378, 8.938], [9.944, 0.983, 7.231], [3.575, 8.362, 7.563], [7.305, -0.135, 13.024], [6.461, 5.6, 6.285], [0.819, 2.217, 17.053], [6.073, 9.755, 6.956], [5.72, 2.039, 12.793], [9.519, 5.755, 8.85], [6.605, 8.215, 6.804], [3.15, 3.108, 7.321], [6.627, 10.364, 8.372], [1.504, 2.949, 9.25], [10.481, 7.232, 6.959], [5.419, 0.768, 22.645], [1.348, 9.315, 18.443], [1.917, 7.489, 24.035], [1.914, 8.743, 22.452], [10.064, 4.822, 16.115], [7.166, 4.904, 22.935], [5.926, 10.048, 18.582], [1.919, 6.017, 22.647], [7.165, 3.53, 24.405], [8.913, 8.745, 22.452], [10.666, 4.906, 22.935], [5.418, 2.237, 24.037], [5.518, 4.844, 19.014], [1.918, 3.373, 20.385], [9.316, 3.306, 16.973], [3.658, 5.475, 16.996], [8.916, 6.02, 22.645], [0.935, 6.803, 17.568], [3.668, 4.701, 20.759], [1.92, 3.491, 22.455], [7.264, 9.916, 20.863], [6.992, 2.204, 20.13], [3.688, 5.912, 18.946], [1.78, 8.742, 20.359], [5.195, 3.181, 20.209], [3.668, 1.09, 24.462], [3.666, 3.53, 24.413], [10.757, 2.244, 20.262], [8.851, 3.171, 20.36], [10.662, 1.091, 24.462], [3.668, 6.341, 24.463], [7.416, 4.703, 20.778], [9.096, 4.507, 18.761], [10.278, 8.374, 17.179], [1.802, 4.562, 18.75], [7.166, 8.781, 24.41], [8.917, 0.773, 22.636], [5.417, 6.019, 22.643], [3.618, 9.652, 20.73], [10.664, -0.345, 22.936], [7.424, 5.857, 19.037], [7.165, 6.338, 24.462], [10.666, 6.341, 24.461], [5.422, 8.744, 22.45], [5.414, 3.492, 22.454], [3.666, -0.345, 22.935], [7.094, 7.538, 20.059], [10.639, 4.673, 20.873], [1.916, 0.768, 22.652], [5.501, 8.97, 20.237], [5.418, 7.489, 24.035], [9.1, 9.622, 18.474], [3.667, 8.782, 24.404], [8.916, 2.239, 24.031], [6.9, 1.341, 18.084], [8.872, 1.888, 18.521], [8.916, 3.497, 22.449], [7.171, 1.088, 24.46], [8.916, 7.489, 24.036], [10.665, 3.532, 24.406], [7.169, -0.348, 22.934], [2.217, 6.884, 19.891], [10.617, 9.623, 13.754], [10.812, 6.015, 19.344], [8.858, 8.676, 20.286], [6.785, 6.183, 17.173], [1.916, 2.24, 24.039], [10.629, -0.48, 20.768], [3.667, 4.902, 22.94], [10.661, 8.782, 24.407], [10.51, 7.513, 20.657], [5.245, 2.436, 18.136], [6.665, 8.479, 17.041], [3.538, 0.327, 17.231], [4.18, 7.199, 13.313], [9.451, 5.602, 13.702], [7.398, 3.084, 16.737], [5.547, 4.281, 16.768], [9.117, 7.126, 18.601], [1.639, 5.399, 16.071], [9.534, 1.912, 15.254], [9.199, 8.004, 12.178], [10.659, 0.658, 18.79], [7.079, 0.229, 16.383], [8.649, 8.448, 15.943], [4.736, 7.611, 18.927], [3.469, 2.171, 20.14], [8.568, -0.107, 14.968], [1.372, 8.074, 12.505], [7.308, 8.671, 11.586]]}, "notes_on_the_results": {"known_limit": "Where our DFT code holds a lanthanide's 4f shell in the core, it uses pslibrary's PAW files with an added f projector. That projector was set by agreement with VASP, so a repeat in VASP isn't wholly independent. "}, "run_times": ["melt and quench of 2 cells with the learned potential PET-MAD, 64 runs (162 atoms): 2,013 to 7,165 s each on 4 vCPUs (AMD EPYC, Intel Xeon).", "r²SCAN relaxation in our DFT code, 127 runs (162 atoms): 134 to 1,082 s each on 16 vCPUs (AMD EPYC, Intel Xeon).", "HSE06 single point in our DFT code, 4 runs (162 atoms): 441 to 840 s each on 16 vCPUs (AMD EPYC, Intel Xeon)."]}